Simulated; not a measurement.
{"formula": "SrScPt2In", "space_group": "I-4m2", "property": "plasma frequency and Fermi velocity", "method": {"name": "r²SCAN", "program": "The DFT code and BoltzTraP2 26.3.1", "known_error": "In our tests on 28 metals, its plasma frequencies missed the measured ones by 13% in the median and were mostly too high, most of all in the magnets Fe and FeSn, at 1.7 and 2.6 times the measured."}, "notes": ["BoltzTraP2 interpolated the bands from 180 irreducible k-points. The sums over the Fermi surface are at 300 K, without spin–orbit coupling. The plasma frequency is Drude's, unscreened. All electrons are taken to have one mean free path λ, which isn't calculated. Correlations that make electrons heavier are left out."], "structure": {"cell": {"a": 4.358, "c": 12.034}, "sites": [["Sr", "2a", 0, 0, 0], ["Sc", "2c", 0, 0.5, 0.25], ["Pt", "4e", 0, 0, 0.39], ["In", "2d", 0, 0.5, 0.75]], "relaxed_in": "r²SCAN", "starting_structure": "a calculated one from the Alexandria database"}, "values": {"plasma_frequency_eV": 4.01, "rms_fermi_velocity_1e5_m_per_s": 4.99, "resistivity_times_mean_free_path_1e-16_ohm_m2": 16.0, "lowest_plasma_frequency_eV": 4.01, "highest_plasma_frequency_eV": 4.02, "resistivity_times_mean_free_path_along_best_axis_1e-16_ohm_m2": 15.5, "resistivity_times_mean_free_path_along_worst_axis_1e-16_ohm_m2": 17.3}, "ground_state": {"method": "r²SCAN", "program": "dft", "energy_above_hull_meV_per_atom": 59, "magnetic_order": "none"}, "notes_on_the_results": {"notes": ["The plasma frequency is 4.01 eV in the ab plane and 4.02 along c, with a root mean square of 4.01. On their own k-mesh, these sums have 0.56 states per eV and atom at the Fermi level.", "The resistivity times λ is 15.5 × 10⁻¹⁶ Ω m² in the ab plane and 17.3 along c, with a harmonic mean of 16.0."]}, "run_times": {"this_property": ["r²SCAN single point with band energies, 3 runs (5 atoms, 400 k-points): from 41 s (bands at 87 k-points) to 59 s (bands at 180 k-points) on 4 vCPUs (Intel Xeon), summing to 2.4 min.", "BoltzTraP2, band interpolation and Boltzmann transport, 2 runs (5 atoms, 4 bands): 5 s (87 irreducible k-points) and 5 s (180 irreducible k-points) on 4 vCPUs (AMD EPYC).", "Together these used 10 vCPU-minutes."]}}